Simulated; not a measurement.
{"formula": "C16H14BN6Tl", "space_group": "P2_1", "property": "orbital make-up of the electronic states", "method": {"name": "r²SCAN+rVV10, with Löwdin's projections of the states", "program": "our DFT code", "known_error": "In our tests on 61 crystals, our DFT code and VASP agreed within 0.05 eV on a centre and 1 point on a share nine times in ten, but another choice of orbitals often changes a share by 10 to 60% of itself, and typically moves a centre by 0.1 eV, or by 0.3 for an early metal's d and 0.7 for a metal's p."}, "notes": ["Our DFT code projects the states on free atoms' orbitals, made orthogonal by Löwdin's method, and our own script averages over energy, so counts and shares are approximate.", "A shell's centre is the mean energy of the middle 80% of its filled states, over all its element's atoms, and its marks are the means around their 10% and 90% points. Its count includes its share of the bonds, so a formally empty shell has one too.", "What a shell has below the lowest energy that is counted, as in the 2s bands of N, O and F, is left out, so its count can be short.", "Energies are from the valence-band top, and states are counted down to −12 eV, or −17 for Tl 6s. A shell may have gaps between its marks, so its centre is a mean and needn't be a level. Weight in a distant band can pull a mark far out, and the centre too.", "The shares of the highest filled and the lowest empty state are means over any states that are degenerate with them. Those within 0.3 eV can differ, since a flatter band nearby can outweigh that state.", "The rest of the states lies in shells that aren't named, such as most elements' outer s, or in no orbital, as between the atoms.", "These states are calculated without spin–orbit coupling, which would split Tl 6p.", "The remaining notes are on the crystal's structure and ground state.", "The gap in r²SCAN+rVV10 is typically 20 to 30% too narrow, by our tests."], "structure": {"cell": {"a": 10.396, "b": 6.347, "c": 12.059, "beta": 98.89}, "sites": [["Tl", "2a", 0.2369, 0.0019, 0.2557], ["B", "2a", 0.4909, 0.2337, 0.7918], ["C", "2a", 0.0388, 0.2977, 0.9064], ["C", "2a", 0.0506, 0.525, 0.2033], ["C", "2a", 0.0522, 0.8927, 0.8364], ["C", "2a", 0.0763, 0.6755, 0.5745], ["C", "2a", 0.1443, 0.1768, 0.9521], ["C", "2a", 0.143, 0.3529, 0.6432], ["C", "2a", 0.152, 0.9671, 0.9181], ["C", "2a", 0.1648, 0.6751, 0.4996], ["C", "2a", 0.2349, 0.3377, 0.5718], ["C", "2a", 0.2479, 0.5022, 0.4971], ["C", "2a", 0.2574, 0.8317, 0.9688], ["C", "2a", 0.3066, 0.6452, 0.9284], ["C", "2a", 0.3455, 0.4923, 0.4228], ["C", "2a", 0.4053, 0.5851, 0.0128], ["C", "2a", 0.4429, 0.3387, 0.4212], ["C", "2a", 0.4871, 0.9075, 0.6602], ["N", "2a", 0.059, 0.7242, 0.1689], ["N", "2a", 0.0636, 0.5181, 0.6459], ["N", "2a", 0.3229, 0.8794, 0.0708], ["N", "2a", 0.3571, 0.6435, 0.3464], ["N", "2a", 0.4123, 0.7272, 0.0968], ["N", "2a", 0.4598, 0.5899, 0.2969], ["H", "2a", 0.0124, 0.8102, 0.5777], ["H", "2a", 0.0322, 0.4613, 0.9312], ["H", "2a", 0.0532, 0.7331, 0.8043], ["H", "2a", 0.1308, 0.47, 0.265], ["H", "2a", 0.133, 0.2259, 0.7016], ["H", "2a", 0.1686, 0.809, 0.4446], ["H", "2a", 0.2211, 0.2455, 0.0121], ["H", "2a", 0.2775, 0.568, 0.8488], ["H", "2a", 0.2966, 0.1996, 0.5755], ["H", "2a", 0.3868, 0.1655, 0.8082], ["H", "2a", 0.4042, 0.84, 0.6912], ["H", "2a", 0.4606, 0.1992, 0.4722], ["H", "2a", 0.4717, 0.4537, 0.0187], ["H", "2a", 0.4861, 0.4139, 0.7578]], "relaxed_in": "r²SCAN+rVV10", "starting_structure": "a measured one from the Crystallography Open Database"}, "values": {"filled_shells": {"Tl 6s": {"electrons_per_atom": 1.9, "centre_eV": -2.71, "lower_mark_eV": -4.9, "upper_mark_eV": -0.1}, "Tl 6p": {"electrons_per_atom": 0.7, "centre_eV": -1.68, "lower_mark_eV": -5.9, "upper_mark_eV": -0.2}, "B 2p": {"electrons_per_atom": 2.1, "centre_eV": -2.92, "lower_mark_eV": -7.0, "upper_mark_eV": -1.4}, "C 2p": {"electrons_per_atom": 2.8, "centre_eV": -4.77, "lower_mark_eV": -9.7, "upper_mark_eV": -0.8}, "N 2p": {"electrons_per_atom": 3.4, "centre_eV": -4.07, "lower_mark_eV": -9.5, "upper_mark_eV": -0.5}, "H 1s": {"electrons_per_atom": 0.7, "centre_eV": -5.43, "lower_mark_eV": -9.6, "upper_mark_eV": -1.9}}, "shares_within_0.3_eV_of_the_valence_band_top_percent": {"C 2p": 48, "N 2p": 34, "Tl 6s": 9, "H 1s": 3, "Tl 6p": 2, "B 2p": 1, "the rest": 3}, "shares_within_0.3_eV_of_the_conduction_band_bottom_percent": {"C 2p": 59, "N 2p": 33, "Tl 6p": 3, "H 1s": 1, "the rest": 4}, "shares_of_the_highest_filled_state_percent": {"C 2p": 44, "N 2p": 31, "Tl 6s": 14, "Tl 6p": 3, "H 1s": 3, "B 2p": 1, "the rest": 4}, "shares_of_the_lowest_empty_state_percent": {"C 2p": 58, "N 2p": 31, "Tl 6p": 5, "H 1s": 1, "the rest": 5}}, "ground_state": {"method": "r²SCAN+rVV10", "program": "our DFT code", "energy_above_hull_meV_per_atom": 259, "magnetic_order": "none"}, "run_times": {"this_property": ["Our DFT code, r²SCAN+rVV10 single point with density of states (76 atoms, 36 k-points, 270-point k-mesh for the density of states): 4.4 min on 16 vCPUs (AMD EPYC)."]}}